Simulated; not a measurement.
{"formula": "Ta5Ge3B", "space_group": "P6_3/mcm", "property": "electric field gradients and quadrupole couplings", "method": {"name": "r²SCAN", "program": "dft", "known_error": "In our tests on 74 crystals, 83 quadrupole couplings of various elements lay typically 10% from the measured ones, and within 25% four times in five, though small ones can be far off."}, "notes": ["The gradients are for atoms at rest. Vzz is the tensor's principal value of largest size. A coupling is the size of eQVzz/h, for the isotope's tabulated quadrupole moment Q (Stone, IAEA, INDC(NDS)-0833, 2021). A site's number counts its element's sites in the structure's order.", "Spin–orbit coupling is left out, which can move the gradients at and beside Ta. In our tests it moved some heavy elements' by next to nothing, and Bi's in Bi₂Se₃ by over half."], "caution": "Some of these results are doubtful; see the notes after them.", "structure": {"cell": {"a": 7.687, "c": 5.326}, "sites": [["Ta", "4d", "1/3", "2/3", 0], ["Ta", "6g", 0.244, 0, 0.25], ["Ge", "6g", 0.5984, 0, 0.25], ["B", "2b", 0, 0, 0]], "relaxed_in": "r²SCAN", "starting_structure": "a calculated one from the Materials Project"}, "values": {"sites": {"Ta1": {"Vzz_1e21_V_per_m2": -16.1, "asymmetry": 0.0, "isotope": "181Ta", "quadrupole_coupling_size_MHz": 1235, "highest_NQR_line_MHz": 265}, "Ta2": {"Vzz_1e21_V_per_m2": -13.1, "asymmetry": 0.38, "isotope": "181Ta", "quadrupole_coupling_size_MHz": 1003, "highest_NQR_line_MHz": 212}, "Ge": {"Vzz_1e21_V_per_m2": 9.0, "asymmetry": 0.77, "isotope": "73Ge", "quadrupole_coupling_size_MHz": 42.7, "highest_NQR_line_MHz": 6.75}, "B": {"Vzz_1e21_V_per_m2": 0.67, "asymmetry": 0.0, "Vzz_axis": "along c", "isotope": "11B", "quadrupole_coupling_size_MHz": 0.654, "highest_NQR_line_MHz": 0.327}}}, "ground_state": {"method": "r²SCAN", "program": "dft", "energy_above_hull_meV_per_atom": 12, "magnetic_order": "none"}, "notes_on_the_results": {"notes": ["By Löwdin's projections, B's p orbital along the axis of Vzz holds 0.80 electrons, and the two across it 0.93 each on average. These counts move charge from anions to cations, so they compare only between sites with like neighbours, and to about 0.03 electron. In our tests an imbalance of under 0.2 electron followed the gradient poorly.", "At Ta1, Ta2 and Ge, a coarser mesh of k-points may change the gradient by up to a quarter, or by 0.04 × 10²¹ V/m² where it is small."]}, "run_times": {"this_property": ["r²SCAN single point with electric field gradients, 2 runs (18 atoms): 12 s (490 k-points) and 14 s (972 k-points) on 16 vCPUs (AMD EPYC).", "r²SCAN single point (18 atoms, 490 k-points): 14 s on 16 vCPUs (AMD EPYC).", "Together these used 11 vCPU-minutes."]}}